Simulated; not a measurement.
{"subject": "Segregation of Ge to the coincidence interface of Rh(111) with Al-terminated α-Al2O3(0001)", "series": ["Guests at the coincidence interface of Rh(111) with Al-terminated α-Al2O3(0001), in which the guest changes", "Ge at the interfaces of Rh (fcc), in which the other material or the faces that meet changes"], "method": "Plane-wave PAW r²SCAN, at a cutoff of 540 eV, with no spin–orbit coupling, zero-point energy or entropy. The periodic cell has 164 sites and one guest for every 0.75 nm² of the interface, 9.3 Å from its images. Its size is fixed, and its second interface, whose atoms are held, is 15.2 Å away across the Rh. The learned potential PET-MAD proposed forms at the interface from 19 starts. r²SCAN relaxed 4 of those forms, mostly the likeliest to be lowest. The perfect crystal, in a cell of 108 sites, was searched likewise. The starts had the guest both on sites and in holes, and an atom that it replaces goes to the perfect crystal. A guest beside a vacancy wasn't tried, and a large one may lie lower there. Nor was it tried on the sites of the Al2O3 or inside that, where it may lie lower. Relaxations ran to 0.015 eV/Å, looser than the program's default, on 6 k-points with a Gaussian smearing of 0.25 eV. Each energy is a single point on 33 k-points, at a smearing of 0.15 eV, with a search for lower electronic states, extrapolated to no smearing. In those the program solves a few k-points and interpolates to the rest, which isn't its default, and the search's trials take a coarser mesh. The other cells' meshes are about as dense. The other methods are such single points on r²SCAN's lowest structures, scaled to their own volume of Rh: PBEsol (510 eV, lengths × 0.9943) and RPBE (510 eV, lengths × 1.0142). Neighbours are an element's atoms up to 1.25 times as far as its nearest. A Bader charge is left out where the program warned that the basins are ill-defined. A segregation energy is a form's energy less that of the guest's lowest form in the perfect crystal, so a negative one means that the interface binds it. Whether the guest would dissolve or precipitate isn't tested.", "known_errors": "In our tests on 6 cases at interfaces, twice the area moved the lowest segregation energy by 0.04 eV on average (8% of the mean size, and at most 0.11 eV), and the change in the work of separation by 0.07 eV on average (8% of the mean size, and at most 0.18 eV). Harder searches on other potentials found a form over 0.05 eV lower, in the bulk or at the interface, in none of 20 random cases, and on the faces in 4 of 20. None of those tests had a compound wire or SiO2. ", "lab_check": "Too few measurements could be compared to pass or fail our segregation energies at interfaces. Against the only one, a loosely measured enthalpy at Al's interface with Al₂O₃, r²SCAN bound the guest too weakly, by 57% of the measured size.", "clean_interface": {"method": "r²SCAN", "surface_cells_of_wire_and_partner": [3, 1], "angle_between_their_shortest_lattice_vectors_deg": 30.0, "wire_strain_percent": 0, "partner_principal_strains_percent": [-2.2, -2.2], "wire_thickness_A": 15.2, "partner_thickness_A": 9.7, "wire_atoms_in_a_full_layer": 12, "wire_atoms_added_at_the_interface": 0, "wires_outer_layers": [{"atoms": 12, "spacing_from_the_partners_first_layer_A": 1.94}], "pairs_across_the_interface": {"Rh-Al": {"shortest_A": 2.54, "within_3.16_A": {"pairs_per_nm2": 16.0, "mean_A": 2.54}}, "Rh-O": {"shortest_A": 2.33, "within_2.5_A": {"pairs_per_nm2": 16.0, "mean_A": 2.33}}}, "work_of_separation_J_m2": 1.43, "work_of_parting_one_layer_within_the_wire_J_m2": 4.7, "found_by": "learned potentials' searches over translations and the number of the wire's atoms, with the lowest forms relaxed in r²SCAN. The orientation and termination were chosen, and the interface was kept sharp.", "works_between_the_materials": "They're of this form in a slab with the oxide's far face bare, since a second interface raises them."}, "doubts": ["Some of these results are doubtful; see the notes after them."], "in_the_perfect_crystal": [{"form": "in place of Rh", "r²SCAN": {"site_without_the_guest": {"neighbours": "12 Rh at a mean 2.69 Å", "Voronoi_volume_A3": 13.7}, "guest_to_neighbours_A": {"Rh": [2.68, 2.68, 2.68, 2.68, 2.68, 2.68, 2.68, 2.68, 2.68, 2.68, 2.68, 2.69]}, "guest_Voronoi_volume_A3": 13.7, "largest_move_of_the_host_A": 0.01, "guest_Bader_charge_e": 0.46}}], "at_the_interface": [{"form": "in place of Rh, 3.1 Å from the plane", "such_places_per_nm2": 5.33, "r²SCAN": {"site_without_the_guest": {"neighbours": "12 Rh at a mean 2.68 Å", "Voronoi_volume_A3": 13.5}, "guest_to_neighbours_A": {"Rh": [2.62, 2.62, 2.63, 2.68, 2.68, 2.68, 2.68, 2.68, 2.68, 2.69, 2.69, 2.69]}, "guest_Voronoi_volume_A3": 13.4, "largest_move_of_the_host_A": 0.03, "segregation_energy_eV": -0.35}}, {"form": "in place of Rh, 3.2 Å from the plane", "such_places_per_nm2": 5.33, "r²SCAN": {"site_without_the_guest": {"neighbours": "12 Rh at a mean 2.68 Å", "Voronoi_volume_A3": 13.5}, "guest_to_neighbours_A": {"Rh": [2.63, 2.63, 2.63, 2.68, 2.68, 2.68, 2.68, 2.68, 2.68, 2.68, 2.68, 2.68]}, "guest_Voronoi_volume_A3": 13.4, "largest_move_of_the_host_A": 0.02, "segregation_energy_eV": -0.33}}, {"form": "in place of Rh, 1.0 Å from the plane (the tightest site)", "such_places_per_nm2": 15.99, "r²SCAN": {"site_without_the_guest": {"neighbours": "1 O at a mean 2.33 Å, 1 Al at a mean 2.54 Å and 9 Rh at a mean 2.69 Å", "Voronoi_volume_A3": 13.5}, "guest_to_neighbours_A": {"Rh": [2.52, 2.53, 2.56, 2.6, 2.61, 2.61, 2.61, 2.8, 2.81], "O": [2.66], "Al": [2.75]}, "guest_Voronoi_volume_A3": 13.6, "largest_move_of_the_host_A": 0.1, "guest_Bader_charge_e": 0.42, "segregation_energy_eV": -0.22}}, {"form": "in place of Rh, 3.1 Å from the plane (the roomiest site)", "such_places_per_nm2": 5.33, "r²SCAN": {"site_without_the_guest": {"neighbours": "12 Rh at a mean 2.70 Å", "Voronoi_volume_A3": 13.8}, "guest_to_neighbours_A": {"Rh": [2.63, 2.63, 2.63, 2.68, 2.68, 2.68, 2.68, 2.68, 2.68, 2.78, 2.78, 2.78]}, "guest_Voronoi_volume_A3": 13.8, "largest_move_of_the_host_A": 0.02, "segregation_energy_eV": -0.19}}], "lowest_form": {"segregation_energy_eV": {"r²SCAN": -0.35, "PBEsol": -0.31, "RPBE": -0.3}, "agreement": "The methods agree on the sign. In r²SCAN, PBEsol and RPBE the interface binds the guest. They span 0.05 eV, or 14% of the largest."}, "cohesion": {"method": "The cell is parted between its two materials by 13 Å of vacuum, with a dipole correction, and relaxed. The change in the work of separation is the guest's energy on the faces less that in its lowest form at the interface (Rice and Wang's measure), so a positive one strengthens it and a negative one embrittles it. This is ideal brittle parting, with no plasticity, and it matters only as far as the guest gathers there. r²SCAN relaxed 4 of the potential's forms on the faces. The two materials stay joined at the cell's second interface.", "lab_check": "This sort missed its lab check, of the sign of a guest's effect on adhesion. With the guest in the lowest form that counted on either face, r²SCAN (in some cases r²SCAN+rVV10) had the right sign in 12 of 13 cases where it lowers a measured adhesion, and in 6 of 11 where it raises one (3 of 11 before we found values on oxides' faces unsound, and stopped counting them). With the guest kept on the wire's face those were 9 of 13 and 9 of 11. Most of the measurements are loose, and a bare face can be far more reactive than a real one.", "doubts": ["Some of these results are doubtful; see the notes after them."], "with_the_guest_on_the_face_of_the_wire": {"form": "in place of Rh, in the outermost plane of the face of Rh", "r²SCAN": {"site_without_the_guest": {"neighbours": "9 Rh at a mean 2.68 Å"}, "guest_to_neighbours_A": {"Rh": [2.67, 2.67, 2.67, 2.68, 2.68, 2.68, 2.68, 2.68, 2.68]}, "largest_move_of_the_host_A": 0.03, "guest_Bader_charge_e": 0.3, "change_in_work_function_eV": -0.06, "segregation_energy_eV": -0.92}, "change_in_work_of_separation_eV_per_guest": {"r²SCAN": -0.58, "PBEsol": -0.65, "RPBE": -0.52}, "at_this_coverage": {"r²SCAN": {"J_m2": -0.12, "percent_of_the_clean_work": -8.7}}, "agreement": "The methods agree on the sign. In r²SCAN, PBEsol and RPBE it lowers the work of this parting, which may not be the easiest. They span 0.13 eV, or 20% of the largest."}, "with_the_guest_on_the_face_of_the_other_material": "No value is given. In this cell a guest there can trade electrons with the wire, through the second interface, which it couldn't once they were parted. ", "notes_on_the_results": {"doubts": ["In r²SCAN, on the faces, the cell without the guest is magnetic, which may be an artefact."]}}, "structure": {"about": "The lowest form at the interface, relaxed in r²SCAN, in Å, from the guest outwards. The interface is normal to z.", "cell": [[8.062, 4.655, 0.0], [-8.062, 4.655, 0.0], [0.0, 0.0, 24.9]], "atoms": "Ge 0.00 0.00 0.00; Rh -0.06 1.52 2.13; Rh 1.35 -0.71 2.13; Rh -1.29 -0.82 2.13; Rh 2.68 0.00 -0.04; Rh -1.34 -2.32 -0.04; Rh -1.34 2.32 -0.04; Rh -2.68 0.00 -0.01; Rh 1.34 2.32 -0.01; Rh 1.34 -2.32 -0.01; Rh -1.34 0.77 -2.20; Rh 0.00 -1.55 -2.20; Rh 1.34 0.77 -2.20; Rh 2.76 1.50 2.16; Rh -2.69 -1.55 -2.21; Rh 2.69 -1.55 -2.21; Rh 0.00 3.10 -2.21; Rh -2.68 1.63 2.16; Rh -0.08 -3.14 2.16; Rh 3.96 -0.82 2.15; Rh -1.27 3.84 2.15; Rh -2.69 -3.02 2.15; Rh 4.03 2.33 -0.03; Rh 0.00 -4.65 -0.03; Rh -4.03 2.33 -0.03; Rh -4.03 0.78 -2.21; Rh 4.04 0.78 -2.21; Rh -1.34 -0.78 -4.41; Rh 1.34 -0.77 -4.41; Rh 0.00 1.55 -4.41; Rh -4.11 -0.82 2.15; O -1.25 -0.86 4.49; O -0.12 1.52 4.49; O 1.37 -0.66 4.49; Al 1.34 2.33 4.09; Al 1.35 -2.32 4.09; Al -2.68 0.00 4.09; Rh 5.37 0.00 -0.01; Rh -5.37 0.00 -0.05; Rh 2.69 1.55 -4.41; Rh -2.69 1.55 -4.41; Rh 0.00 -3.11 -4.41; Al 0.00 0.00 5.47; O -0.12 -3.13 4.48; O -2.65 1.67 4.48; O 2.77 1.47 4.48; Rh -5.30 1.50 2.15; O -2.65 -2.99 4.48; O -1.26 3.79 4.48; O 3.91 -0.81 4.48; Rh 5.37 -1.55 -2.21; Rh -5.37 -1.55 -2.21; Rh -1.35 3.87 -4.41; Rh 4.03 -0.77 -4.41; Rh -2.68 -3.10 -4.41; Rh 2.68 -3.10 -4.41; Rh 1.35 3.87 -4.41; Rh -4.03 -0.77 -4.41; O -4.15 -0.81 4.48; Al -1.34 -2.33 5.72; Al -1.34 2.33 5.72; Al 2.69 0.00 5.72; Rh 0.00 0.00 -6.59; Al 5.37 0.00 4.09; O -1.26 0.72 6.65; O 0.01 -1.45 6.65; O 1.26 0.73 6.65; O -5.29 1.46 4.48; Rh -6.72 -0.68 2.15; Rh 6.72 0.77 -2.21; Rh -6.72 0.77 -2.21; Rh -2.69 0.00 -6.62; Rh 1.34 2.33 -6.62; Rh 1.34 -2.33 -6.62; Rh 2.69 0.00 -6.62; Rh -1.35 -2.33 -6.62; Rh -1.34 2.33 -6.62; Al 0.00 -4.65 5.46; Al -4.03 2.33 5.46; Al 4.03 2.33 5.46; O -2.77 -1.59 6.65; O 0.01 3.20 6.65; O 2.77 -1.61 6.65; O -4.02 0.87 6.65; O 1.26 -3.92 6.65; O 2.77 3.05 6.65; O 4.04 0.87 6.65; Al -5.37 0.00 5.72; Al -2.69 0.00 7.59; Al 1.34 -2.33 7.59; Al 1.34 2.33 7.59; Al 0.00 0.00 8.07; Rh -4.03 2.32 -6.59; Rh 0.00 -4.65 -6.59; Rh 4.03 2.32 -6.59; O -6.68 -0.66 4.48; Rh 5.37 0.00 -6.62; Rh -5.38 0.00 -6.62; O 5.29 -1.60 6.65; Rh 0.00 -1.54 -8.79; Rh -1.33 0.77 -8.79; Rh 1.33 0.77 -8.79; O -1.45 -0.74 8.86; O 1.36 -0.88 8.86; O 0.08 1.62 8.86; Al 5.38 0.00 7.58; Al -4.03 -2.33 8.06; Al -4.03 2.33 8.06; Rh 0.00 3.12 -8.79; Rh 2.70 -1.56 -8.79; Rh -2.70 -1.56 -8.79; O -2.67 1.45 8.86; O 0.08 -3.03 8.86; O 2.59 1.59 8.86; O 6.80 0.72 6.65; Rh 2.70 3.09 -8.79; Rh -4.03 0.79 -8.79; Rh 1.33 -3.88 -8.79; Rh 4.03 0.79 -8.79; O -3.95 -0.71 8.86; O 2.59 -3.07 8.86; O 1.36 3.77 8.86; O 4.12 -0.70 8.86; Al -1.34 -2.33 9.91; Al -1.34 2.33 9.91; Al 2.69 0.00 9.91; Rh 5.36 -1.56 -8.79; O 5.40 1.44 8.86; Al -2.69 0.00 10.16; Al 1.34 -2.33 10.16; Al 1.35 2.33 10.16; Rh -1.35 -0.78 -10.95; Rh 1.36 -0.78 -10.95; Rh 0.00 1.56 -10.95; O 6.62 -0.74 8.86; Rh 6.73 0.77 -8.79; O -0.04 -1.62 11.03; O -1.38 0.84 11.03; O 1.42 0.78 11.03; Al -5.37 0.00 9.91; Rh 0.00 -3.09 -10.95; Rh -2.68 1.55 -10.95; Rh 2.68 1.54 -10.95; Al -8.06 0.00 8.06; O -2.61 -1.55 11.03; O 2.65 -1.48 11.03; O -0.04 3.04 11.03; Al 5.38 0.00 10.16; Al 0.00 0.00 11.62; Rh -2.68 -3.11 -10.95; Rh -1.35 3.87 -10.95; Rh 4.03 -0.76 -10.95; Rh -4.03 -0.76 -10.95; O -2.61 3.10 11.03; O -1.38 -3.81 11.03; O 3.99 0.71 11.03; O -4.07 0.71 11.03; Rh -5.38 1.54 -10.95; O -5.41 -1.48 11.03; Al -4.03 -2.33 11.62; Al 4.03 -2.33 11.62; Rh -6.71 -0.78 -10.95; O -6.64 0.78 11.03; Al -8.06 0.00 11.62"}, "notes_on_the_results": {"doubts": ["In r²SCAN, at the interface, the cell without the guest is magnetic, which may be an artefact."]}, "run_times": ["relaxations with the learned potential PET-MAD, which propose the guest's sites, 3 runs (108 to 164 atoms): 126 to 356 s each on 16 vCPUs (AMD EPYC).", "r²SCAN relaxation, 9 runs (108 to 164 atoms): 141 to 1,293 s each on 8 vCPUs (AMD EPYC, AMD EPYC 9755, Intel Xeon).", "r²SCAN single point, with a search for lower electronic states, in the DFT code, 5 runs (108 to 164 atoms): 40 to 174 s each on one H100.", "r²SCAN single point, with a search for lower electronic states, in the DFT code (108 atoms): 589 s on 16 vCPUs (AMD EPYC 9755).", "PBEsol stresses of the perfect crystal, for its lattice, in the DFT code (1 atoms): 6 s on 16 vCPUs (AMD EPYC).", "PBEsol single point, with a search for lower electronic states, in the DFT code (108 atoms): 191 s on 16 vCPUs (AMD EPYC 9755).", "PBEsol single point, with a search for lower electronic states, in the DFT code, 2 runs (108 to 164 atoms): 31 to 33 s each on one H200.", "RPBE stresses of the perfect crystal, for its lattice, in the DFT code (1 atoms): 5 s on 16 vCPUs (AMD EPYC).", "RPBE single point, with a search for lower electronic states, in the DFT code (108 atoms): 224 s on 16 vCPUs (AMD EPYC).", "RPBE single point, with a search for lower electronic states, in the DFT code, 5 runs (108 to 164 atoms): 22 to 61 s each on one H100.", "r²SCAN single point, with a search for lower electronic states, in the DFT code, 4 runs (164 atoms): 1,104 to 2,316 s each on 32 vCPUs (AMD EPYC, Intel Xeon).", "PBEsol single point, with a search for lower electronic states, in the DFT code (164 atoms): 651 s on 32 vCPUs (Intel Xeon).", "RPBE single point, with a search for lower electronic states, in the DFT code (164 atoms): 969 s on 32 vCPUs (Intel Xeon).", "r²SCAN relaxation (164 atoms): 21 s on one H200.", "r²SCAN relaxation, 5 runs (164 to 165 atoms): 259 to 1,843 s each on 16 vCPUs (AMD EPYC, Intel Xeon, Intel Xeon 6975P-C).", "PBEsol single point, with a search for lower electronic states, in the DFT code, 3 runs (164 atoms): 32 to 54 s each on one H100."]}